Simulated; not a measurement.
{"formula": "KBa2LaS4", "space_group": "P2/m", "property": "relaxed structure and formation energy", "method": {"name": "r²SCAN+rVV10", "program": "dft"}, "notes": ["A learned potential took the relaxation's first steps, and DFT finished it. No distortion of lower symmetry was looked for, except any that an order of spins or orbitals brings, so the crystal may be unstable against one.", "The hull is built from a list of measured and predicted phases of these elements, in the same method. Most of those were relaxed by a learned potential and then loosely by DFT, which in a few left the potential's cell as it was.", "A label such as Ba1 counts that element's sites, in the structure's order.", "Our list of phases has no other structure of this formula, so none was compared.", "The gap in r²SCAN+rVV10 is typically 20 to 30% too narrow, by our tests."], "values": {"formation_energy_eV_per_atom": -2.264, "energy_above_hull_meV_per_atom": 63, "cohesive_energy_eV_per_atom": 5.0, "band_gap_eV": 1.81, "gap_is_direct": true, "least_direct_gap_eV": 1.81, "density_g_per_cm3": 4.0, "volume_Å3_per_atom": 30.15, "magnetic_order": "none", "dimensions_of_bonding": 3, "is_polar": false, "nearest_neighbours_Å": {"La–S": 2.91, "Ba–S": 3.09, "K–S": 3.1}, "neighbours": {"K": "6 S (2 at 3.10 and 4 at 3.16 Å) [KS₆ octahedron, angles 84 to 96°]", "Ba1": "6 S (4 at 3.25 and 2 at 3.27 Å) [BaS₆ octahedron, angles 85 to 95°]", "Ba2": "6 S (2 at 3.09 and 4 at 3.10 Å) [BaS₆ octahedron, angles 85 to 95°]", "La": "6 S (2 at 2.91 and 4 at 3.00 Å) [LaS₆ octahedron, angles 86 to 94°]", "S1": "2 La at 3.00 Å, 3 Ba (1 at 3.09 and 2 at 3.25 Å) and 1 K at 3.10 Å", "S2": "1 La at 2.91 Å, 3 Ba (2 at 3.10 and 1 at 3.27 Å) and 2 K at 3.16 Å"}, "lowest_mixture_of_other_formulas": [{"formula": "BaS", "space_group": "Fm-3m", "share_of_atoms": 0.5, "formation_energy_eV_per_atom": -2.448, "structure_is_from": "the Materials Project"}, {"formula": "KLaS2", "space_group": "R-3m", "share_of_atoms": 0.5, "formation_energy_eV_per_atom": -2.205, "structure_is_from": "the Materials Project"}], "energy_above_that_mixture_meV_per_atom": 63}, "structure": {"cell": {"a": 7.572, "b": 4.409, "c": 7.628, "beta": 108.71}, "sites": [["K", "1a", 0, 0, 0], ["Ba", "1e", 0.5, 0.5, 0], ["Ba", "1g", 0.5, 0, 0.5], ["La", "1f", 0, 0.5, 0.5], ["S", "2m", 0.2306, 0, 0.7302], ["S", "2n", 0.2405, 0.5, 0.2699]], "relaxed_in": "r²SCAN+rVV10", "before_relaxation": {"source": "a calculated one from the Alexandria database", "space_group": "P2/m", "cell": {"a": 7.623, "b": 4.449, "c": 7.714, "beta": 108.72}, "sites": [["K", "1a", 0, 0, 0], ["Ba", "1e", 0.5, 0.5, 0], ["Ba", "1g", 0.5, 0, 0.5], ["La", "1f", 0, 0.5, 0.5], ["S", "2m", 0.2299, 0, 0.7288], ["S", "2n", 0.2393, 0.5, 0.2722]]}}, "notes_on_the_results": {"notes": ["Through its 6 S, Ba1 shares edges with 6 Ba and 2 La, and corners with 6 La. Through its 6 S, Ba2 shares edges with 6 Ba and 4 La. Through its 6 S, La shares edges with 6 Ba and 2 La, and corners with 6 Ba. That count leaves out K.", "The formation energy is relative to bcc K, bcc Ba, double hcp La and orthorhombic S₈.", "No moments survive from a start with parallel spins.", "The band gap is direct, at Γ."], "on_the_method": {"known_error": "On compounds with a large volume per atom in our tests, it missed measured formation enthalpies by 0.06 eV per atom and volumes by 1.7% on average. Its competing phases and elements may have used any of our builds. Put on one zero, their energies agreed within 0.13 meV per atom in nine of ten, but about one magnetic run in fifty ended in another state."}}, "run_times": {"relaxation_and_ground_state": ["The learned potential PET-MAD, first guess at the structure, which DFT may not use (8 atoms): 16 s on 4 vCPUs (AMD EPYC).", "r²SCAN+rVV10 single point, 2 runs (8 atoms): 16 s (36 k-points, spin-polarised) and 16 s (144 k-points) on 4 vCPUs (Intel Xeon).", "r²SCAN+rVV10 relaxation (8 atoms, 36 k-points, 4 steps): 17 s on 4 vCPUs (Intel Xeon).", "r²SCAN+rVV10 single point with band energies (8 atoms, 36 k-points, bands at 108 k-points): 7 s on 16 vCPUs (Intel Xeon).", "r²SCAN+rVV10 single point with band energies (8 atoms, 36 k-points, bands at 12 k-points): 12 s on 4 vCPUs (Intel Xeon).", "Together these used 7.0 vCPU-minutes."]}}